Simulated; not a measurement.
{"formula": "RbEr2Cu3S5", "space_group": "Cmcm", "property": "orbital make-up of the electronic states", "method": {"name": "r²SCAN, with Löwdin's projections of the states", "program": "our DFT code", "known_error": "In our tests on 61 crystals, our DFT code and VASP agreed within 0.05 eV on a centre and 1 point on a share nine times in ten, but another choice of orbitals often changes a share by 10 to 60% of itself, and typically moves a centre by 0.1 eV, or by 0.3 for an early metal's d and 0.7 for a metal's p."}, "notes": ["Our DFT code projects the states on free atoms' orbitals, made orthogonal by Löwdin's method, and our own script averages over energy, so counts and shares are approximate.", "A shell's centre is the mean energy of the middle 80% of its filled states, over all its element's atoms, and its marks are the means around their 10% and 90% points. Its count includes its share of the bonds, so a formally empty shell has one too.", "Energies are from the valence-band top, and states are counted down to −12 eV, or −17 for Rb 4p, Er 5d and S 3p. A shell may have gaps between its marks, so its centre is a mean and needn't be a level. Weight in a distant band can pull a mark far out, and the centre too.", "The shares of the highest filled and the lowest empty state are means over any states that are degenerate with them. Those within 0.3 eV can differ, since a flatter band nearby can outweigh that state.", "The rest of the states lies in shells that aren't named, such as most elements' outer s, or in no orbital, as between the atoms. Most metals' empty p shells aren't projected on, so their neighbours' counts and shares take in part of that weight.", "The d shell of Er is wide enough to take in part of the neighbours' states, so its weight in the filled states can be too high.", "These states are calculated without spin–orbit coupling, which would split Rb 4p.", "The remaining notes are on the crystal's structure and ground state.", "Er is calculated as trivalent, with its 4f electrons held in the core, so their moment and levels are left out. Its PAW file is pslibrary's, regenerated with an added f projector that was set by agreement with VASP.", "r²SCAN puts Cu's and Ag's filled d levels too high, so such a compound's gap is typically 0.6 to 1.1 eV too narrow, and can close."], "values": {"filled_shells": {"Rb 4p": {"electrons_per_atom": 6.0, "centre_eV": -11.04, "lower_mark_eV": -11.3, "upper_mark_eV": -11.0}, "Er 5d": {"electrons_per_atom": 2.0, "centre_eV": null, "lower_mark_eV": null, "upper_mark_eV": -1.2}, "Cu 3d": {"electrons_per_atom": 9.7, "centre_eV": -1.95, "lower_mark_eV": -3.8, "upper_mark_eV": -0.8}, "S 3p": {"electrons_per_atom": 4.9, "centre_eV": -3.45, "lower_mark_eV": -5.2, "upper_mark_eV": -0.9}}, "shares_within_0.3_eV_of_the_valence_band_top_percent": {"Cu 3d": 48, "S 3p": 47, "Er 5d": 2, "the rest": 3}, "shares_within_0.3_eV_of_the_conduction_band_bottom_percent": {"Er 5d": 61, "S 3p": 12, "Cu 3d": 8, "the rest": 19}, "shares_of_the_highest_filled_state_percent": {"S 3p": 54, "Cu 3d": 44, "Er 5d": 1, "the rest": 1}, "shares_of_the_lowest_empty_state_percent": {"Er 5d": 55, "S 3p": 11, "Cu 3d": 9, "the rest": 24}}, "structure": {"cell": {"a": 3.912, "b": 13.828, "c": 16.381}, "sites": [["Rb", "4c", 0, 0.0653, 0.25], ["Er", "8f", 0, 0.1929, 0.5933], ["Cu", "4c", 0, 0.3465, 0.25], ["Cu", "8f", 0, 0.4176, 0.5371], ["S", "4c", 0, 0.762, 0.25], ["S", "8f", 0, 0.1676, 0.0687], ["S", "8f", 0, 0.4376, 0.1138]], "relaxed_in": "r²SCAN", "starting_structure": "a measured one from the Crystallography Open Database"}, "ground_state": {"method": "r²SCAN", "program": "our DFT code", "energy_above_hull_meV_per_atom": 0, "magnetic_order_without_4f_moments": "none"}, "notes_on_the_results": {"notes": ["Part of Er 5d lies far down, among the s bands, which pull its lower mark down to −13.0 eV, and can pull its centre too, which comes out at −4.47 eV, so neither is given as a value.", "The highest energy at which Rb 4p holds most of the states is −10.91 eV, and the next band begins 4.70 eV above that."]}, "run_times": {"this_property": ["Our DFT code, r²SCAN single point with density of states (22 atoms, 147 k-points, 900-point k-mesh for the density of states): 91 s on 16 vCPUs (AMD EPYC)."]}}